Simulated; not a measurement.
{"series": "The step along [001] on Ir(110)", "what_changes": "the terraces' width", "about": "These values are gathered from the members' own records, and the series may have further members that aren't given here. A pair of members is compared in the methods that have both. The methods disagree on it if two put it in opposite orders, each by more than any stated margin, and it's otherwise too close to tell if one is within that margin. Signs are counted likewise. A percentage is null where the mean size is within the margin. Agreement between methods doesn't show that they're right.", "quantities": [{"quantity": "the step's energy, in meV/Å", "methods_and_checks": ["Single points in VASP on PBEsol's structures, each stretched to the method's own bulk lattice, at 0 K and with no reconstruction. The slabs are about 24 Å thick, with 0.3 eV of smearing. The method missed our check against 13 measured step energies: r²SCAN+rVV10 was within 20% on Cu, Ag, Pt and Pb, but far off on TiN(111) and Nb(110). Its dipoles were 28% and 76% under two measured ones."], "members": [{"member": "4.1 Å, on (210)", "r²SCAN+rVV10": 99.1, "PBEsol": 98.9, "RPBE": 82.9, "LDA": 101.5}, {"member": "6.8 Å, on (320)", "note": "The thinner slab moves PBEsol's dipole of -0.011 debye by 0.018, so the dipoles are only rough.", "r²SCAN+rVV10": 85.7, "PBEsol": 87.1, "RPBE": 72.0, "LDA": 89.6}, {"member": "9.5 Å, on (430)", "note": "The thinner slab moves PBEsol's dipole of -0.006 debye by 0.021, so the dipoles are only rough.", "r²SCAN+rVV10": 87.6, "PBEsol": 87.9, "RPBE": 72.5, "LDA": 90.3}, {"member": "14.9 Å, on (650)", "note": "A numerical check moves PBEsol's 346 meV by 42 meV, so the values may be off by about as much. The thinner slab moves PBEsol's dipole of -0.007 debye by 0.026, so the dipoles are only rough.", "r²SCAN+rVV10": 90.4, "PBEsol": 90.3, "RPBE": 74.8, "LDA": 92.7}], "agreement": {"margin": 3.0, "all methods": {"on_each_member's_sign": {"agree": 4, "disagree": 0}, "on_each_pair's_order": {"agree": 3, "disagree": 0, "too_close_to_tell": 3}}, "PBEsol against r²SCAN+rVV10": {"on_each_member's_sign": {"agree": 4, "disagree": 0}, "on_each_pair's_order": {"agree": 4, "disagree": 0, "too_close_to_tell": 2}, "mean_difference": 0.35, "mean_absolute_difference_as_percent_of_the_mean_size": 0.6, "mean_absolute_difference_in_changes_between_members_as_percent_of_their_mean_size": 12.1}, "RPBE against r²SCAN+rVV10": {"on_each_member's_sign": {"agree": 4, "disagree": 0}, "on_each_pair's_order": {"agree": 3, "disagree": 0, "too_close_to_tell": 3}, "mean_difference": -15.1, "mean_absolute_difference_as_percent_of_the_mean_size": 16.7, "mean_absolute_difference_in_changes_between_members_as_percent_of_their_mean_size": 18.6}, "LDA against r²SCAN+rVV10": {"on_each_member's_sign": {"agree": 4, "disagree": 0}, "on_each_pair's_order": {"agree": 4, "disagree": 0, "too_close_to_tell": 2}, "mean_difference": 2.82, "mean_absolute_difference_as_percent_of_the_mean_size": 3.1, "mean_absolute_difference_in_changes_between_members_as_percent_of_their_mean_size": 11.9}}}, {"quantity": "the step's dipole, in debye for each period", "methods_and_checks": ["Single points in VASP on PBEsol's structures, each stretched to the method's own bulk lattice, at 0 K and with no reconstruction. The slabs are about 24 Å thick, with 0.3 eV of smearing. The method missed our check against 13 measured step energies: r²SCAN+rVV10 was within 20% on Cu, Ag, Pt and Pb, but far off on TiN(111) and Nb(110). Its dipoles were 28% and 76% under two measured ones."], "members": [{"member": "4.1 Å, on (210)"}, {"member": "6.8 Å, on (320)", "note": "The thinner slab moves PBEsol's dipole of -0.011 debye by 0.018, so the dipoles are only rough.", "r²SCAN+rVV10": -0.018, "PBEsol": -0.011, "RPBE": -0.013, "LDA": -0.01}, {"member": "9.5 Å, on (430)", "note": "The thinner slab moves PBEsol's dipole of -0.006 debye by 0.021, so the dipoles are only rough.", "r²SCAN+rVV10": -0.013, "PBEsol": -0.006, "RPBE": -0.009, "LDA": -0.005}, {"member": "14.9 Å, on (650)", "note": "A numerical check moves PBEsol's 346 meV by 42 meV, so the values may be off by about as much. The thinner slab moves PBEsol's dipole of -0.007 debye by 0.026, so the dipoles are only rough.", "r²SCAN+rVV10": -0.012, "PBEsol": -0.007, "RPBE": -0.009, "LDA": -0.006}]}]}